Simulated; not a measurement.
{"material": "Ir(001) on CaO(001) (rock salt structure)", "family": "metal films on oxides and halides", "design": {"metal": "Ir(001)", "substrate": "CaO(001)"}, "interface": "Ir(001) on CaO(001) (rock salt structure)", "metal_structure": "fcc", "model": "A clean film on a clean face, at 0 K. It is strained to a common cell with at least six of its atoms to a layer, and never to a smaller one or a multiple of that, even where the two lattices match, so it usually meets the face at many different sites. The work of adhesion is the work to part them, or twice the metal's surface energy if that is less. The contact angle follows from it by the Young–Dupré equation.", "method": "r²SCAN+rVV10 with PAW at 450 eV, in the DFT code. The learned potential PET-MAD searched for the face's reconstruction and the film's placing, and DFT relaxed the lowest that it found, with the ceramic's lower half held and the film's outer layers rigid. There is no dipole correction. Each material's crystal and surface energy, and an insulator's band edges, were calculated once beforehand, and aren't among this design's timed runs.", "check_against_measurements": {"summary": "The work of adhesion was compared with published wetting, mostly read at second hand (Harding 1970, Ogino 1973, Li 1992, Gladkikh 2015, and others). Nearly all is of liquid drops, whose works were divided by 0.78, the median ratio of the liquids' measured tensions to the calculated surface energies. On 46 pairs, changes were 0.73 J/m² off, against 0.84 for predicting none, but changes of substrate alone were no better than predicting none, and Fe, Co and Ni on silica came out about 1 J/m² too low. So the least change is supported only for a change of metal. A single contact angle, fitted to all pairs, does better, at 0.60. Pairs that reacted in the laboratory were left out, though some are allowed here, such as Ti on MgO. The angle was not scored, and the height and the barrier are unchecked. Three pairs that were found later, on Y₂O₃ and BaTiO₃, were missed by 0.4 to 0.6 J/m², and leave those figures nearly as they are. Only 16 of the listed crystals were compared, so the rest are unchecked, as are films of Sb, Bi and compounds.", "properties": {"work of adhesion": {"bar": "missed, with an error in a change of 0.73 J/m² where at most 0.45 was allowed, and 73% of signs right where 80% were needed", "least_change_taken_as_resolved": "0.8 J/m²"}}, "failed": {"a work of adhesion's change between two substrates": "an error in a change of 0.68 J/m², against a bar of 0.45 and 0.60 for predicting no change"}}, "caution": "Some of these results are doubtful; see the notes after them.", "work_of_adhesion_J_per_m2": 1.25, "work_to_part_J_per_m2": 1.25, "work_to_part_before_sides_relax_J_per_m2": 2.11, "work_to_part_by_PET_MAD_J_per_m2": 0.8, "given_back_as_sides_relax_J_per_m2": {"film": 0.73, "ceramic": 0.13}, "contact_angle_degrees": 130, "metal_surface_energy_J_per_m2": 3.55, "ceramic_surface_energy_mean_of_both_faces_J_per_m2": 0.93, "first_layer_above_highest_ceramic_atom_angstrom": 2.5, "first_layer_to_nearest_ceramic_atom": {"Ir–Ca": {"least_angstrom": 2.88, "mean_angstrom": 2.96, "film_atoms": 8, "film_atoms_near_the_least": 8, "near_means_within_angstrom": 0.35}, "Ir–O": {"least_angstrom": 2.28, "mean_angstrom": 2.88, "film_atoms": 8, "film_atoms_near_the_least": 4, "near_means_within_angstrom": 0.35}}, "in_the_top_angstrom_of_a_cell_of_the_bare_face": "1 Ca and 1 O", "area_angstrom2": 57.1, "film_principal_strains": [-0.0145, -0.0145], "angle_as_laid_between_film_shortest_in_plane_bond_and_face_shortest_repeat_degrees": 18.4, "k_mesh": [4, 4, 1], "electron_barrier_with_HSE06_edges_eV": 2.68, "ceramic_HSE06_gap_on_its_mesh_eV": 5.31, "barrier_range_over_the_middle_atoms_eV": 0.59, "barrier_definition": "The bulk's HSE06 conduction edge, lined up on the electrostatic potential at the slab's middle atoms, less the slab's r²SCAN+rVV10 Fermi level. The range is the span of those atoms' line-ups. That span is between single sites of a thin, relaxed slab, and isn't the mean's error. In 173 test designs the innermost atoms alone moved the mean by at most about 0.25 eV.", "bulk_HSE06_and_r2SCAN_edges_seconds_on_16_CPUs": 8, "structure_relaxed_by_PET_MAD": {"cell_angstrom": [[3.38, 6.76, 0.0], [-6.76, 3.38, 0.0], [0.0, 0.0, 26.709]], "elements": ["Ca", "Ca", "Ca", "Ca", "Ca", "O", "O", "O", "O", "O", "Ca", "Ca", "Ca", "Ca", "Ca", "O", "O", "O", "O", "O", "Ca", "Ca", "Ca", "Ca", "Ca", "O", "O", "O", "O", "O", "Ca", "Ca", "Ca", "Ca", "Ca", "O", "O", "O", "O", "O", "Ir", "Ir", "Ir", "Ir", "Ir", "Ir", "Ir", "Ir", "Ir", "Ir", "Ir", "Ir", "Ir", "Ir", "Ir", "Ir", "Ir", "Ir", "Ir", "Ir", "Ir", "Ir", "Ir", "Ir", "Ir", "Ir", "Ir", "Ir", "Ir", "Ir", "Ir", "Ir"], "positions_angstrom": [[-1.69, 5.069, 5.5], [-1.69, 8.449, 5.5], [-5.07, 5.069, 5.5], [1.69, 5.069, 5.5], [-1.69, 1.689, 5.5], [-3.38, 6.759, 5.522], [-3.38, 10.139, 5.522], [0.0, 3.379, 5.522], [-0.0, 6.759, 5.522], [-3.38, 3.379, 5.522], [-3.38, 3.38, 7.859], [-3.38, 6.76, 7.859], [0.0, 0.0, 7.859], [-0.0, 3.38, 7.859], [-0.0, 6.76, 7.859], [-1.69, 5.07, 7.859], [-1.69, 8.45, 7.859], [-5.07, 5.07, 7.859], [1.69, 5.07, 7.859], [-1.69, 1.69, 7.859], [-1.69, 5.071, 10.236], [-1.686, 8.442, 10.266], [-5.06, 5.076, 10.267], [1.681, 5.067, 10.265], [-1.694, 1.701, 10.267], [-3.404, 6.784, 10.282], [3.379, 6.763, 10.257], [0.024, 3.363, 10.281], [0.021, 6.786, 10.281], [-3.4, 3.359, 10.282], [-3.349, 3.409, 12.727], [-3.352, 6.733, 12.725], [-6.758, 3.384, 12.59], [-0.026, 3.413, 12.724], [-0.03, 6.737, 12.723], [-1.688, 5.075, 12.444], [-1.709, 8.482, 12.723], [-5.097, 5.054, 12.724], [1.72, 5.096, 12.728], [-1.667, 1.666, 12.724], [-3.48, 14.223, 15.543], [-1.898, 11.359, 14.936], [-6.65, 16.202, 15.544], [-6.055, 13.627, 15.544], [-4.592, 11.622, 14.932], [-1.477, 15.688, 14.932], [-8.922, 12.043, 14.932], [-4.075, 16.799, 15.544], [-2.456, 16.047, 17.383], [-1.686, 13.523, 17.372], [-5.9, 17.823, 17.384], [-5.067, 15.214, 17.448], [-4.235, 12.605, 17.382], [-3.376, 10.143, 16.796], [-7.676, 14.379, 17.382], [-6.757, 11.834, 17.374], [-3.378, 14.368, 19.291], [-2.533, 11.833, 19.291], [-6.758, 16.058, 19.291], [-5.913, 13.523, 19.291], [-5.068, 10.988, 19.291], [-0.844, 15.213, 19.291], [-8.448, 12.678, 19.291], [-4.223, 16.903, 19.291], [-2.533, 16.058, 21.209], [-1.688, 13.523, 21.209], [-5.913, 17.748, 21.209], [-5.068, 15.213, 21.209], [-4.223, 12.678, 21.209], [-3.378, 10.143, 21.209], [-7.603, 14.368, 21.209], [-6.758, 11.833, 21.209]]}, "structure_relaxed_by_DFT": {"cell_angstrom": [[3.38, 6.76, 0.0], [-6.76, 3.38, 0.0], [0.0, 0.0, 26.709]], "elements": ["Ca", "Ca", "Ca", "Ca", "Ca", "O", "O", "O", "O", "O", "Ca", "Ca", "Ca", "Ca", "Ca", "O", "O", "O", "O", "O", "Ca", "Ca", "Ca", "Ca", "Ca", "O", "O", "O", "O", "O", "Ca", "Ca", "Ca", "Ca", "Ca", "O", "O", "O", "O", "O", "Ir", "Ir", "Ir", "Ir", "Ir", "Ir", "Ir", "Ir", "Ir", "Ir", "Ir", "Ir", "Ir", "Ir", "Ir", "Ir", "Ir", "Ir", "Ir", "Ir", "Ir", "Ir", "Ir", "Ir", "Ir", "Ir", "Ir", "Ir", "Ir", "Ir", "Ir", "Ir"], "positions_angstrom": [[-1.69, 5.069, 5.5], [-1.69, 8.449, 5.5], [-5.07, 5.069, 5.5], [1.69, 5.069, 5.5], [-1.69, 1.689, 5.5], [-3.38, 6.759, 5.522], [-3.38, 10.139, 5.522], [0.0, 3.379, 5.522], [0.0, 6.759, 5.522], [-3.38, 3.379, 5.522], [-3.38, 3.38, 7.859], [-3.38, 6.76, 7.859], [0.0, 0.0, 7.859], [0.0, 3.38, 7.859], [0.0, 6.76, 7.859], [-1.69, 5.07, 7.859], [-1.69, 8.45, 7.859], [-5.07, 5.07, 7.859], [1.69, 5.07, 7.859], [-1.69, 1.69, 7.859], [-1.689, 5.07, 10.218], [-1.682, 8.439, 10.251], [-5.058, 5.078, 10.251], [1.68, 5.063, 10.251], [-1.697, 1.702, 10.251], [-3.402, 6.781, 10.28], [3.38, 6.761, 10.249], [0.023, 3.36, 10.28], [0.021, 6.783, 10.28], [-3.4, 3.358, 10.281], [-3.348, 3.415, 12.692], [-3.345, 6.731, 12.691], [-6.759, 3.381, 12.534], [-0.031, 3.412, 12.692], [-0.029, 6.728, 12.692], [-1.689, 5.071, 12.408], [-1.706, 8.495, 12.707], [-5.112, 5.054, 12.708], [1.735, 5.089, 12.707], [-1.671, 1.648, 12.708], [-3.475, 14.218, 15.491], [-1.962, 11.372, 14.93], [-6.664, 16.204, 15.49], [-6.062, 13.616, 15.491], [-4.609, 11.56, 14.929], [-1.418, 15.67, 14.93], [-8.908, 12.103, 14.93], [-4.075, 16.806, 15.49], [-2.485, 16.033, 17.319], [-1.69, 13.521, 17.293], [-5.892, 17.796, 17.318], [-5.07, 15.211, 17.374], [-4.248, 12.625, 17.318], [-3.38, 10.141, 16.85], [-7.655, 14.389, 17.318], [-6.76, 11.831, 17.293], [-3.379, 14.366, 19.223], [-2.534, 11.831, 19.223], [-6.759, 16.056, 19.223], [-5.914, 13.521, 19.223], [-5.069, 10.986, 19.223], [-0.844, 15.211, 19.223], [-8.449, 12.676, 19.223], [-4.224, 16.901, 19.223], [-2.534, 16.056, 21.14], [-1.69, 13.521, 21.14], [-5.914, 17.746, 21.14], [-5.069, 15.211, 21.14], [-4.224, 12.676, 21.14], [-3.379, 10.141, 21.14], [-7.604, 14.366, 21.14], [-6.759, 11.831, 21.14]]}, "notes_on_the_results": {"warnings": ["The first layer's atoms have moved sideways against one another by 0.5 Å in rms, so that layer has turned or rearranged under the rest of the film, and the results are for that structure. In PET-MAD this placing takes 0.80 J/m² to part, against a median of 0.69 for all 16.", "Relaxed from where they part, the two sides would give 1.60 J/m². The work to part is less, since a side lies lower when it's relaxed as it was first made."]}, "run_times": ["search of a film's placings with PET-MAD (72 atoms): 76 s on 16 vCPUs (AMD EPYC).", "r²SCAN+rVV10 relaxation of a slab, 5 runs (32 to 72 atoms): 27 to 221 s each on 16 vCPUs (AMD EPYC, Intel Xeon).", "r²SCAN+rVV10 levels of a slab (72 atoms): 51 s on 16 vCPUs (AMD EPYC)."]}